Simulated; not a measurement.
{"formula": "SrSnO2", "space_group": "Pmmn", "property": "surface energy and band edges", "of": {"face": "(0 0 1)", "termination": "Sn, with 2 O at 1.34 Å beneath it as cut"}, "method": {"name": "r²SCAN+rVV10 on a slab, with HSE06 for the band edges that are marked so", "program": "dft", "known_error": "In our tests on ten faces, ionisation energies were on average 0.4 eV off in HSE06 and 0.8 in r²SCAN, and up to 1.1 and 1.7 too low (MgO), and seven faces' affinities 0.3 and 0.4 eV off on average, and up to 0.9 and 1.2; the surface energy is untested."}, "notes": ["The band edges are the crystal's own, and leave out the face's states in the gap.", "Layers, chains or molecules can stay where the learned potential left them, with forces under the limit, so the outer atoms' moves are unsure.", "The cut breaks no bond between nearest neighbours.", "The slab is bare and stoichiometric. A learned potential (PET-OMat) chose its cut and starting positions, from which r²SCAN+rVV10 relaxed it, with its middle held. A reconstruction may have been missed.", "The values leave out spin–orbit coupling.", "The remaining notes are on the crystal's structure and ground state.", "The gap in r²SCAN+rVV10 is typically 20 to 30% too narrow, by our tests."], "values": {"surface_energy_J_per_m2": 0.22, "cleavage_energy_meV_per_A2": 27.2, "ionisation_energy_eV": 5.5, "electron_affinity_eV": 4.17, "ionisation_energy_hse06_eV": 5.74, "electron_affinity_hse06_eV": 3.96, "gap_at_face_eV": 1.11, "filled_surface_states_above_valence_top_eV": 0.22, "tensile_surface_stress_averaged_over_directions_N_per_m": 0.1, "outer_atoms_move_out_from_slab_middle_A": {"Sn": 0.02}}, "structure": {"origin_choice": 2, "cell": {"a": 3.695, "b": 6.104, "c": 7.275}, "sites": [["Sr", "2a", 0.25, 0.25, 0.1135], ["Sn", "2a", 0.25, 0.25, 0.6348], ["O", "4e", 0.25, 0.0142, 0.8195]], "relaxed_in": "r²SCAN+rVV10", "starting_structure": "a calculated one from the Alexandria database", "slab": {"atoms": 24, "thickness_A": 21.8, "surface_cell": {"a": 3.69, "b": 6.1, "gamma": 90.0}}}, "ground_state": {"method": "r²SCAN+rVV10", "program": "dft", "energy_above_hull_meV_per_atom": 187, "magnetic_order": "none"}, "run_times": {"this_property": ["The learned potential PET-OMat, first guess at the structure, which DFT may not use (8 atoms): 9 s on 4 vCPUs (Intel Xeon).", "The learned potential PET-OMat, screening and relaxations of candidate slabs (at most 128 atoms, 13 faces): 2.5 min on 16 vCPUs (Intel Xeon).", "r²SCAN+rVV10 relaxation in a fixed cell (16 atoms, 15 k-points, cell with vacuum, 5 steps): 10 s on 16 vCPUs (AMD EPYC).", "r²SCAN+rVV10 single point, 2 runs: 8 s (8 atoms, 96 k-points) and 12 s (16 atoms, 24 k-points, cell with vacuum) on 4 vCPUs (AMD EPYC).", "r²SCAN+rVV10 relaxation in a fixed cell (24 atoms, 15 k-points, cell with vacuum, 3 steps): 23 s on 16 vCPUs (Intel Xeon).", "r²SCAN+rVV10 single point, 2 runs (cell with vacuum): 13 s (16 atoms, 8 k-points) and 41 s (24 atoms, 24 k-points) on 4 vCPUs (Intel Xeon).", "r²SCAN+rVV10 single point with band energies (24 atoms, 24 k-points, bands at 26 k-points, cell with vacuum): 22 s on 16 vCPUs (Intel Xeon).", "r²SCAN+rVV10 single point with band energies, 2 runs (8 atoms, bands at 1 k-point): 10 s (54 k-points) and 14 s (108 k-points) on 4 vCPUs (Intel Xeon).", "HSE06 single point with band energies (8 atoms, 108 k-points, bands at 6 k-points): 30 s on 16 vCPUs (Intel Xeon).", "HSE06 single point (16 atoms, 8 k-points, cell with vacuum): 12 s on 16 vCPUs (AMD EPYC).", "Together these used 74 vCPU-minutes."]}}